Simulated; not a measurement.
{"material": "amorphous SiO₂/largely crystalline HfO₂ with an oxide layer of 75% Li and 25% Ba", "family": "dipole layers between amorphous silica and largely crystalline hafnia", "design": {"dopant": "Li", "codopant": "Ba", "share": 25}, "added_cations_1e14_per_cm2": {"Ba": 1.81, "Li": 5.44}, "method": "Learned potentials made this structure. NEP89 quenched the two films, and PET-MAD relaxed them, and then, with every mass set to 25 u, melted the middle of the stack at 5000 K, held it at 3200 K for 4.5 ps, cooled it to 1400 K in 9 ps and then to 100 K, and relaxed it. r²SCAN at 500 eV (PAW, Γ point, dipole correction) then relaxed it for up to 12 steps, towards 0.12 eV/Å. Atoms tagged 0 stayed where the potentials put them, and those tagged 2 moved as one body. The undoped stacks' and crystalline oxides' values were calculated beforehand in the DFT code, with the same PAW files. A threshold shift is the vacuum step of a blank, which is the same stack with a layer of HfO₂, less this stack's.", "check_against_measurements": "This method missed its check: for six elements, differences between mean shifts were 0.32 V off, where 0.25 was allowed and predicting no change gives 0.44. That supports a large change's direction, and not its size. The other quantities are unchecked. No measured shift was compared for Ba. No measured shift was compared for Li.", "limits": "There is no silicon channel, gate metal or fixed charge, and the layer was put at the interface by hand. The potentials have no explicit long-range electrostatics. PET-MAD's energies favour large dipoles more than r²SCAN's do, so it probably exaggerates differences between layers. The slab's free faces can set its gap. The melt's height is fixed by an assumed volume for each oxide, which the added thickness mostly repeats.", "note": "This is one small glass. Its step scatters from glass to glass by 0.6 to 1.2 V, depending on the layer, so only the mean of many is a prediction. A state's shares are as the DFT code divides it among the atoms, and another division would give other shares.", "zero_of_the_shifts": "The blank only adds HfO₂ to HfO₂, which should shift nothing, yet its vacuum step lies 0.26 ± 0.05 V from that of the stack with no layer, for an unknown cause. So the zero of these shifts is unsure by about that much, and those from the blank were mostly more negative than the measured ones.", "threshold_shift_of_all_cells_V": {"mean": -1.077, "standard_error": 0.077, "cells": 126, "mean_from_the_stack_with_no_layer": -0.805}, "r2SCAN": {"vacuum_step_hafnia_less_silica_eV": 1.141, "slab_gap_eV": 4.103, "highest_filled_state_shares": {"Si": 0.0, "O": 0.95, "Hf": 0.05, "Li": 0.0, "Ba": 0.0}, "lowest_empty_state_shares": {"Si": 0.26, "O": 0.68, "Hf": 0.02, "Li": 0.02, "Ba": 0.01}, "threshold_shift_V": -1.538, "largest_force_left_eV_per_angstrom": 0.114, "dopants": {"Ba": {"effective_coordination_number": 5.54, "oxygen_bond_angstrom": 2.743, "share_of_its_oxygens_on_Si": 0.58, "share_of_its_oxygens_on_Hf": 0.67}, "Li": {"effective_coordination_number": 3.1, "oxygen_bond_angstrom": 1.935, "share_of_its_oxygens_on_Si": 0.44, "share_of_its_oxygens_on_Hf": 0.78}}, "Si_O_Si_bridges": 41, "oxygens_on_one_Si": 14, "O_O_bonds": 0}, "structure_from_the_learned_potentials": {"cell_angstrom": [10.5, 10.5, 29.0], "elements": "Si O O Si Si Si Si O O Si Si O Si O O O O O O Si O O Si O O O O Si O Si O Si O O O O O O Si O O O Si O Si O Si Si O Si O Si Si O O Si O O O O O O O Si O Si O O O O O O O O O O Hf O O O O O O Hf Hf O Hf Hf Hf Hf O Hf O O Hf Hf Hf O O O O O O Hf Hf O O O O O O O Hf O O Hf O O O O O Hf O Hf O O O O O O O Hf O Hf O Hf Hf O O O Hf O Hf Hf Li Li Li Ba Ba Li O Li O O O Li O", "tags": "1110011111001010100011011001101010001010101110000111001010011011011101011112112112111111121112112111212211211121221112212111221212211211211122111111111111111", "positions_angstrom": [[2.038, 8.945, 15.28], [4.498, 5.066, 10.347], [0.738, 5.021, 13.799], [3.596, 3.694, 6.603], [5.059, 10.08, 8.423], [7.431, 5.351, 12.926], [1.447, 5.541, 12.448], [1.313, 8.145, 14.035], [1.582, 10.48, 15.034], [1.246, 8.464, 12.456], [6.963, 6.134, 8.191], [6.933, 4.547, 8.481], [9.412, 9.921, 11.006], [4.485, 0.013, 5.213], [5.749, 5.431, 12.633], [4.47, 0.942, 7.727], [3.681, 0.937, 13.525], [0.477, 1.61, 7.87], [4.698, 9.013, 7.275], [1.615, 8.083, 7.062], [3.086, 5.527, 12.581], [10.313, 5.887, 9.317], [4.222, 6.594, 6.556], [9.119, 3.736, 10.059], [7.693, 3.783, 13.059], [10.227, 4.294, 7.212], [6.672, 10.283, 8.59], [4.092, 9.008, 11.19], [6.269, 1.525, 12.938], [5.058, 1.201, 6.21], [10.162, 2.384, 13.264], [3.952, 9.093, 5.812], [10.188, 0.11, 9.74], [4.401, 7.62, 5.276], [2.312, 8.982, 5.853], [0.42, 6.954, 6.99], [0.094, 9.537, 12.096], [8.428, 6.353, 7.488], [4.552, 3.548, 9.716], [5.656, 6.439, 7.299], [2.573, 9.173, 11.774], [4.059, 3.789, 8.151], [5.168, 0.395, 13.295], [3.752, 2.495, 10.554], [7.626, 3.42, 9.406], [4.502, 2.638, 5.759], [7.608, 0.792, 7.691], [0.862, 3.185, 7.687], [8.03, 2.126, 8.562], [7.765, 7.42, 10.925], [1.013, 6.981, 11.844], [0.11, 4.447, 9.992], [9.959, 5.845, 7.729], [2.048, 3.235, 6.587], [8.902, 8.473, 10.432], [10.395, 0.1, 8.124], [6.914, 7.022, 9.575], [1.39, 3.783, 9.114], [3.802, 5.15, 5.955], [4.197, 9.526, 9.66], [5.069, 10.113, 11.833], [8.996, 0.065, 7.262], [3.816, 2.792, 16.84], [4.46, 5.881, 11.732], [0.916, 9.347, 7.863], [0.499, 3.428, 14.222], [6.23, 3.043, 10.23], [7.098, 8.178, 12.19], [6.688, 1.162, 6.375], [0.866, 4.44, 11.402], [2.917, 7.122, 7.471], [8.188, 5.974, 11.593], [1.285, 0.757, 19.547], [10.183, 3.322, 15.57], [3.947, 5.338, 18.938], [6.758, 0.354, 23.787], [8.206, 1.718, 13.72], [1.127, 5.515, 16.76], [8.688, 6.13, 22.147], [1.272, 1.891, 16.925], [5.068, 1.001, 15.65], [9.952, 4.09, 21.406], [7.804, 6.302, 14.215], [7.844, 8.636, 18.238], [0.266, 7.025, 17.728], [8.661, 4.569, 17.229], [5.162, 9.476, 16.233], [6.008, 2.572, 16.715], [0.238, 2.465, 20.517], [5.285, 5.931, 22.657], [9.078, 7.59, 19.941], [5.644, 2.322, 20.773], [7.562, 2.106, 15.518], [3.598, 9.522, 22.615], [5.192, 6.842, 19.263], [10.338, 6.032, 20.873], [7.624, 7.709, 21.441], [3.955, 2.542, 19.713], [8.574, 10.239, 14.318], [6.633, 8.008, 15.83], [6.67, 4.932, 23.631], [3.284, 0.028, 17.167], [0.39, 7.631, 21.911], [5.518, 9.973, 22.597], [0.108, 3.828, 17.488], [3.71, 0.005, 19.67], [7.432, 2.797, 21.697], [6.212, 6.164, 20.889], [9.03, 7.486, 16.893], [6.551, 8.488, 19.836], [2.01, 2.594, 21.532], [9.653, 2.56, 18.813], [2.762, 0.665, 21.359], [6.083, 8.001, 22.767], [1.083, 8.182, 19.268], [7.52, 5.861, 16.367], [3.622, 7.869, 20.24], [6.403, 0.386, 20.98], [4.644, 4.217, 21.634], [6.514, 10.014, 17.637], [3.531, 6.662, 23.159], [3.016, 4.283, 20.42], [4.356, 8.069, 17.72], [2.821, 9.003, 18.61], [8.566, 9.388, 22.058], [9.91, 0.922, 21.502], [1.584, 8.369, 16.75], [8.922, 2.518, 23.736], [2.031, 2.856, 14.285], [1.858, 5.756, 21.124], [4.478, 1.408, 22.183], [2.994, 1.455, 15.425], [1.626, 3.438, 19.038], [8.2, 1.046, 22.618], [4.471, 7.461, 11.395], [10.213, 9.383, 20.708], [8.324, 4.173, 22.832], [6.017, 4.523, 16.138], [9.275, 9.869, 18.868], [6.776, 6.626, 18.049], [2.481, 7.789, 21.915], [1.476, 9.72, 21.663], [7.52, 8.599, 14.113], [2.733, 1.708, 18.368], [6.027, 3.24, 12.229], [8.036, 3.461, 18.727], [6.633, 0.76, 11.092], [1.814, 1.541, 11.704], [3.563, 5.555, 16.122], [5.733, 10.157, 19.391], [5.821, 9.676, 14.17], [10.231, 0.832, 18.288], [10.385, 5.478, 18.956], [8.4, 0.476, 11.633], [6.393, 2.531, 18.692], [0.123, 1.072, 15.577], [3.604, 8.616, 15.14]]}, "structure_after_r2SCAN": {"cell_angstrom": [10.5, 10.5, 29.0], "elements": "Si O O Si Si Si Si O O Si Si O Si O O O O O O Si O O Si O O O O Si O Si O Si O O O O O O Si O O O Si O Si O Si Si O Si O Si Si O O Si O O O O O O O Si O Si O O O O O O O O O O Hf O O O O O O Hf Hf O Hf Hf Hf Hf O Hf O O Hf Hf Hf O O O O O O Hf Hf O O O O O O O Hf O O Hf O O O O O Hf O Hf O O O O O O O Hf O Hf O Hf Hf O O O Hf O Hf Hf Li Li Li Ba Ba Li O Li O O O Li O", "tags": "1110011111001010100011011001101010001010101110000111001010011011011101011112112112111111121112112111212211211121221112212111221212211211211122111111111111111", "positions_angstrom": [[1.953, 9.176, 15.324], [4.496, 5.105, 10.341], [0.678, 5.163, 13.791], [3.596, 3.694, 6.603], [5.059, 10.08, 8.423], [7.392, 5.43, 12.97], [1.421, 5.625, 12.446], [1.254, 8.35, 14.077], [1.507, 10.718, 15.098], [1.218, 8.573, 12.484], [6.963, 6.134, 8.191], [6.933, 4.547, 8.481], [9.376, 9.973, 10.998], [4.485, 0.013, 5.213], [5.717, 5.501, 12.638], [4.47, 0.942, 7.727], [3.631, 1.093, 13.588], [0.477, 1.61, 7.87], [4.698, 9.013, 7.275], [1.615, 8.083, 7.062], [3.056, 5.573, 12.546], [10.323, 5.894, 9.31], [4.222, 6.594, 6.556], [9.11, 3.754, 10.063], [7.646, 3.862, 13.096], [10.227, 4.294, 7.212], [6.672, 10.283, 8.59], [4.072, 9.084, 11.227], [6.238, 1.612, 12.975], [5.058, 1.201, 6.21], [10.126, 2.492, 13.409], [3.952, 9.093, 5.812], [10.176, 0.118, 9.724], [4.401, 7.62, 5.276], [2.312, 8.982, 5.853], [0.42, 6.954, 6.99], [0.064, 9.627, 12.086], [8.428, 6.353, 7.488], [4.54, 3.572, 9.734], [5.656, 6.439, 7.299], [2.548, 9.266, 11.796], [4.059, 3.789, 8.151], [5.104, 0.52, 13.35], [3.731, 2.529, 10.571], [7.616, 3.417, 9.415], [4.502, 2.638, 5.759], [7.608, 0.792, 7.691], [0.862, 3.185, 7.687], [8.03, 2.126, 8.562], [7.724, 7.466, 10.939], [0.999, 7.084, 11.885], [0.107, 4.458, 9.993], [9.959, 5.845, 7.729], [2.048, 3.235, 6.587], [8.87, 8.512, 10.453], [10.395, 0.1, 8.124], [6.917, 7.032, 9.566], [1.39, 3.783, 9.114], [3.802, 5.15, 5.955], [4.222, 9.539, 9.675], [4.998, 10.223, 11.882], [8.996, 0.065, 7.262], [3.845, 2.997, 16.903], [4.436, 5.938, 11.725], [0.916, 9.347, 7.863], [0.464, 3.599, 14.305], [6.216, 3.063, 10.234], [7.012, 8.245, 12.166], [6.688, 1.162, 6.375], [0.85, 4.509, 11.405], [2.917, 7.122, 7.471], [8.158, 6.042, 11.634], [1.278, 1.054, 19.649], [10.176, 3.584, 15.671], [3.937, 5.609, 19.059], [6.73, 0.642, 23.885], [8.157, 1.81, 13.79], [1.1, 5.798, 16.846], [8.66, 6.418, 22.244], [1.284, 2.157, 17.009], [5.046, 1.158, 15.678], [9.924, 4.378, 21.503], [7.754, 6.398, 14.246], [7.858, 8.886, 18.377], [0.225, 7.302, 17.796], [8.632, 4.821, 17.327], [5.124, 9.619, 16.285], [5.996, 2.733, 16.778], [0.208, 2.754, 20.617], [5.258, 6.219, 22.754], [9.032, 7.872, 20.036], [5.606, 2.609, 20.888], [7.569, 2.222, 15.577], [3.57, 9.81, 22.712], [5.164, 7.138, 19.373], [10.31, 6.315, 20.968], [7.596, 7.997, 21.538], [3.92, 2.813, 19.83], [8.454, 10.303, 14.291], [6.473, 8.063, 15.798], [6.642, 5.22, 23.728], [3.243, 0.281, 17.256], [0.362, 7.919, 22.008], [5.49, 10.261, 22.694], [0.085, 4.113, 17.589], [3.689, 0.272, 19.758], [7.404, 3.085, 21.795], [6.172, 6.457, 20.983], [8.968, 7.747, 16.978], [6.51, 8.78, 19.929], [1.982, 2.882, 21.629], [9.639, 2.825, 18.904], [2.734, 0.953, 21.457], [6.056, 8.289, 22.864], [1.038, 8.456, 19.34], [7.462, 6.082, 16.458], [3.583, 8.157, 20.328], [6.375, 0.674, 21.077], [4.616, 4.505, 21.731], [6.506, 10.174, 17.647], [3.504, 6.95, 23.256], [2.98, 4.562, 20.54], [4.276, 8.298, 17.785], [2.778, 9.282, 18.703], [8.539, 9.676, 22.156], [9.883, 1.21, 21.6], [1.503, 8.641, 16.804], [8.895, 2.806, 23.834], [2.0, 3.041, 14.356], [1.831, 6.044, 21.222], [4.45, 1.696, 22.281], [2.976, 1.647, 15.509], [1.608, 3.726, 19.126], [8.172, 1.334, 22.715], [4.429, 7.525, 11.407], [10.186, 9.673, 20.833], [8.296, 4.461, 22.929], [6.019, 4.682, 16.21], [9.256, 10.159, 18.979], [6.716, 6.876, 18.126], [2.454, 8.077, 22.012], [1.449, 10.008, 21.76], [7.398, 8.67, 14.112], [2.727, 1.985, 18.459], [5.984, 3.319, 12.271], [8.003, 3.664, 18.788], [6.588, 0.813, 11.178], [1.782, 1.629, 11.843], [3.585, 5.78, 16.34], [5.751, 10.48, 19.44], [5.737, 9.784, 14.202], [10.235, 1.105, 18.385], [10.346, 5.768, 19.041], [8.37, 0.554, 11.576], [6.356, 2.72, 18.744], [0.116, 1.361, 15.715], [3.519, 8.864, 15.192]]}, "run_times": ["melt and quench of 2 cells with the learned potential PET-MAD, 64 runs (157 atoms): 1,957 to 4,808 s each on 4 vCPUs (AMD EPYC, Intel Xeon).", "r²SCAN relaxation, 126 runs (157 atoms): 85 to 944 s each on 16 vCPUs (AMD EPYC, Intel Xeon).", "HSE06 single point, 4 runs (157 atoms): 383 to 562 s each on 16 vCPUs (AMD EPYC)."]}